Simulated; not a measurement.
{"formula": "KHf2N3", "space_group": "Cmcm", "property": "spin–orbit splittings at the band edges", "method": {"name": "r²SCAN with spin–orbit coupling", "program": "dft", "known_error": "In our tests on 11 semiconductors with no atom heavier than tellurium, r²SCAN's split-off energies were typically 5% under the measured ones (in Carrier and Wei, arXiv:cond-mat/0403409), while its gaps are usually too narrow, and its spin splittings have had only one test against measurement (Sakano et al., arXiv:1205.3005)."}, "notes": ["The bands, and so the gap, were made self-consistent with spin–orbit coupling, with no atom moved.", "The crystal has an inversion, which with time reversal keeps every level twofold, so no band's spins are split.", "The remaining notes are on the crystal's structure and ground state.", "The gap in r²SCAN is typically 20 to 30% too narrow, by our tests."], "structure": {"cell": {"a": 11.034, "b": 7.636, "c": 4.452}, "sites": [["K", "4c", 0, 0.1184, 0.25], ["Hf", "8g", 0.1725, 0.647, 0.25], ["N", "4c", 0, 0.7176, 0.25], ["N", "8g", 0.2086, 0.3677, 0.25]], "relaxed_in": "r²SCAN", "starting_structure": "a calculated one, made by putting other elements into a structure from the Materials Project or the Crystallography Open Database and relaxing it with the learned potential PET-OMat"}, "values": {"r²SCAN_gap_without_the_coupling_eV": 1.15, "r²SCAN_gap_with_the_coupling_eV": 1.14, "valence_top_at": "Γ", "conduction_bottom_at": "Γ", "valence_spin_splitting_meV": 0, "valence_spin_splitting_coefficient_α_eV_Å": 0, "conduction_spin_splitting_meV": 0, "conduction_spin_splitting_coefficient_α_eV_Å": 0}, "ground_state": {"method": "r²SCAN", "program": "dft", "energy_above_hull_meV_per_atom": 149, "magnetic_order": "none"}, "notes_on_the_results": {"notes": ["Without the coupling, neither edge is a threefold level that lies clear of the other bands, so no split-off energy is given.", "The remaining notes are on the crystal's structure and ground state.", "The crystal lies 149 meV per atom above another structure of this formula, one from our own calculations in space group P-3m1."]}, "run_times": {"this_property": ["r²SCAN+SOC single point with band energies (12 atoms, 54 k-points, with a search for the band edges over many further k-points): 22 s on 16 vCPUs (Intel Xeon)."]}}